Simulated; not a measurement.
{"formula": "YbB6", "space_group": "Pm-3m", "property": "relaxed structure and ground state", "method": {"name": "r²SCAN-L", "program": "VASP 6.6.1", "in_general": "The crystal is relaxed with density functional theory in VASP, a plane-wave PAW code, using r²SCAN-L, a meta-GGA functional that takes the density's Laplacian in place of the orbitals' kinetic energy, with spin. DFT starts from a learned potential's guess (PET-MAD or PET-OMat) where that lies near the starting structure, and from the starting structure too where the guess goes far. A few collinear magnetic orders are tried wherever a moment survives, and the relaxation keeps the starting symmetry unless such an order lowers it. All this is at 0 K, for perfectly ordered crystals, without zero-point energy, spin–orbit coupling, a Hubbard U or long-range dispersion forces. VASP gives the energies, forces and stresses, and our own optimiser moves the atoms and the cell, with the stress corrected for the finite cutoff. With moments it converges badly in VASP at these settings. In our tests on 16 small magnets a tenth of its runs failed, and only four crystals had a result after four or more hours on 16 CPUs. Four elements that it doesn't take here converged in it to energies that seem too low by over 0.1 eV per atom, and a compound could do the same.", "caveats": ["In our tests this functional took one or more elements, which it isn't run on, to energies that seem too low by over 0.1 eV per atom. A compound could do the same."]}, "structure": {"cell": {"a": 4.11}, "sites": [["Yb", "1a", 0, 0, 0], ["B", "6f", 0.2001, 0.5, 0.5]], "relaxed_in": "r²SCAN-L", "starting_structure": "a calculated one from the Materials Project", "before_relaxation": {"space_group": "Pm-3m", "cell": {"a": 4.128}, "sites": [["Yb", "1a", 0, 0, 0], ["B", "6f", 0.2014, 0.5, 0.5]]}}, "values": {"volume_Å3_per_atom": 9.92, "density_g_per_cm3": 5.69, "formation_energy_eV_per_atom": -0.458, "band_gap_eV": 0.0, "magnetic_order": "none"}, "notes_on_the_results": {"notes": ["Relaxed YbB₆: space group Pm-3m, 7 atoms in the primitive cell, 9.92 Å³ per atom, 5.69 g/cm³", "Neighbours: Yb has 24 B at 3.02 Å. B has 5 B (1 at 1.65 and 4 at 1.74 Å) and 4 Yb at 3.02 Å.", "Formation energy: −0.458 eV per atom, from fcc Yb (space group Fm-3m) and α-rhombohedral B (space group R-3m).", "Yb's 4f electrons are in the valence. Functionals often place such levels poorly, and we haven't tested r²SCAN-L on them.", "Magnetism: no moments survive from a start with parallel spins. The first, coarse run had moments, which died in the relaxation.", "Band gap (r²SCAN-L): none, as the valence and conduction bands overlap, by at least 0.03 eV. The density of states at the Fermi level, averaged over about 0.1 eV, is 0.25 per eV per atom."]}, "run_times": {"this_calculation": ["VASP, r²SCAN-L single point, 3 runs (7 atoms): from 66 s (432 k-points) to 96 s (686 k-points) on 4 vCPUs (AMD EPYC), summing to 4.0 min.", "The learned potential PET-OMat, finite-difference Hessian to precondition DFT's relaxation, 2 runs (7 atoms): 9 to 12 s each on 4 vCPUs (Intel Xeon).", "VASP, r²SCAN-L relaxation, 2 runs (7 atoms, 7×7×7 k-mesh, spin-polarised, 3 steps): 6.0 to 14 min each on 4 vCPUs (AMD EPYC).", "VASP, r²SCAN-L single point with band energies (7 atoms, 686 k-points, bands at 347 k-points): 4.8 min on 4 vCPUs (AMD EPYC).", "Together these used 1.9 vCPU-hours."]}}